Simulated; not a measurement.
{"formula": "Cr3Al4", "space_group": "I4/mmm", "property": "magnetic ground state among collinear orders", "method": {"name": "r²SCAN", "program": "dft", "known_error": "On metals of V to Ni other than oxides and halides in our tests, it told rightly whether a magnet has a net moment or is an antiferromagnet in 82 of 96, made strong magnets' net moments 14% too large on average, and gave moments to 13 of 22 that have no magnetic order. Its competing phases and elements may have used any of our builds. Put on one zero, their energies agreed within 0.13 meV per atom in nine of ten, but about one magnetic run in fifty ended in another state."}, "notes": ["The moments are spins alone, and a site's is that within a sphere whose radius is about 0.4 of its atom's shortest bond.", "A label such as Cr1 counts that element's sites, in the structure's order.", "r²SCAN puts the magnetic metals Cr, Fe and Co too low in energy beside many of their compounds, so one that has been made can seem unstable, most of all where that element is among its competing phases.", "Plain r²SCAN's moments in the antiferromagnetic metals that we tested were about right where the measured ones are large, but 1 to 2 μB too high where those are about 2 μB or less. Plain r²SCAN also gives moments, small or large, to many metals that have no magnetic order."], "caution": "Some of these results are doubtful; see the notes after them.", "structure": {"cell": {"a": 3.032, "c": 21.044}, "sites": [["Cr", "2a", 0, 0, 0], ["Cr", "4e", 0, 0, 0.2814], ["Al", "4e", 0, 0, 0.1485], ["Al", "4e", 0, 0, 0.4308]], "relaxed_in": "r²SCAN", "starting_structure": "a calculated one from the Alexandria database"}, "values": {"magnetic_order": "antiferromagnetic", "kind_of_order_is_decided_in_this_method": true, "net_moment_μB_per_formula_unit": 0.0, "site_moments_μB": {"Cr1": [2.3, -2.3], "Cr2": [2.1, -2.1], "Al1": [0.06, -0.06]}, "list_of_orders": [{"order": "the ground state's order (spins opposed in all of the Cr2–Cr2 pairs at 2.52 Å, none of the Cr1–Cr1 pairs at 3.03 Å and all of the Cr1–Cr2 pairs at 5.08 Å)", "energy_meV_per_magnetic_atom": -162}, {"order": "spins opposed in all of the Cr2–Cr2 pairs at 2.52 Å, none of the Cr1–Cr1 pairs at 3.03 Å and half of the Cr1–Cr2 pairs at 5.08 Å", "energy_meV_per_magnetic_atom": -133}, {"order": "spins opposed in all of the Cr2–Cr2 pairs at 2.52 Å, none of the Cr1–Cr1 pairs at 3.03 Å and none of the Cr1–Cr2 pairs at 5.08 Å", "energy_meV_per_magnetic_atom": -98}, {"order": "parallel spins (2.1 μB on only 1/3 of the Cr)", "energy_meV_per_magnetic_atom": 0}]}, "ground_state": {"method": "r²SCAN", "program": "dft", "energy_above_hull_meV_per_atom": 115}, "notes_on_the_results": {"notes": ["By their coarse meshes of k-points, the list's energies can be several meV off.", "Spins are opposed in all of the Cr2–Cr2 pairs at 2.52 Å and in none of the Cr1–Cr1 pairs at 3.03 Å. The spins form alternating (100) layers, 1.5 Å apart.", "This is the lowest state found from 23 collinear starts. The list's distances and energies, per Cr, are from rougher runs with fewer k-points, on one structure close to the final one. With the two compared states relaxed and with the full k-points, this state lies 101 meV per Cr below parallel spins. The list leaves out further states, from +59 up."]}}